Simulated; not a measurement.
{"material": "amorphous Ta₂Ti₂O₉ on monolayer MoS₂", "family": "amorphous insulators on monolayer channels", "design": {"channel": "MoS2", "host": "Ta", "guest": "Ti", "share": 0.5, "nitrogen": 0}, "what": "one periodic stack of amorphous Ta₂Ti₂O₉ and monolayer MoS₂, with two interfaces", "formula": "Mo12Ta18Ti18H8O85S24", "method": "A stack is periodic, with one perfect trigonal prismatic sheet of 12 formula units between the two faces of a film of the insulator. The film was melted and quenched alone by the learned potential PET-MAD, with every mass set to 25 u, and four hydrogens on each face, which extra anions balance (two H₂O in an oxide). Restraints kept it within 21 Å, the anions apart, and each hydrogen on an anion near its face. That potential, with D3's dispersion, laid the sheet on the film and set the stack's height. Then r²SCAN+rVV10 relaxed its atoms for up to about eight steps at Γ, and r²SCAN at one other k-point lined up the sheet and the film's middle by the potentials at their atoms. The insulator's edges are medians over 6 cells of the glass alone, which PET-MAD quenched and r²SCAN relaxed. They are from PBE0 with 1/ε∞ of exact exchange, in one snapshot of PET-MAD's zero-point and 300 K vibrations. The sheet is cut from the 2H crystal, as r²SCAN+rVV10 relaxes that. Its edges are the free sheet's in HSE06, each moved as spin–orbit coupling moves r²SCAN's. The code is our DFT code, but for the crystal, the spin–orbit shifts and the glass's ε∞, which are VASP's.", "check_against_measurements": {"summary": "This method failed its check, against 20 barriers for holes by photoemission on MoS₂ and WS₂ of one or more layers. A change of insulator was 1.31 eV off (root mean square), where 0.5 was allowed and predicting no change gives 1.28. The values were 1.0 eV off, and the worst, one each of TiO₂ and ZnO, 2.5 eV. Three changes of channel on silica were 0.95 eV off, against 0.57. Six conduction edges by internal photoemission were from 0.4 eV too low to 1.4 eV too high. These figures are from before hydrogen was tethered to the anions in the melt. The channel's gap, which the barrier for electrons subtracts, is unchecked, as are the density, the permittivity and the bonds.", "properties": {}}, "caveats": ["The barriers rest on the dipoles of the film's faces, which the potential and the assumed amount of hydrogen set, and the standard errors leave that out. The potential feels no long-range field, and nothing keeps a film unpolarised. So a stack's barriers are for the film's middle, between faces whose own can differ by 2 eV. An insulator that is grown on a sheet may meet it quite differently, and its screening of the sheet's gap isn't included.", "A stack has a gap if r²SCAN gives it over 0.3 eV at its one k-point. The others are averaged in, and the mean is unsound if they are the majority.", "By our own rule, a cell is partly crystallised if its cations' strongest Bragg peak is over half a perfect crystal's. Glassy ones have 0.15 to 0.4 of it, and some lie between.", "The hybrid's gaps of these glasses can miss those of real films by about 2 eV either way. Silica's is 9.9 eV against a measured 8.9 (Afanas'ev and Stesmans, 2000).", "The quick quench leaves defects in some films, such as molecules of water, or silicon with under four anions."], "against_photoemission": "This very pair wasn't compared. In the check's TiO₂ on monolayer MoS₂, the barrier for holes is within 0.1 eV of one group's measured value. In the check's TiO₂ on multilayer MoS₂, the barrier for holes is 2.49 eV above one group's measured value. Those two groups' measurements conflict by about 2.5 eV, once the calculated change with thickness is allowed for. This design may miss by another amount.", "this_stack": {"electron_barrier_ev": 0.613, "hole_barrier_ev": 2.449, "r2scan_gap_at_one_k_point_ev": 1.696}, "mean_of_all_stacks": {"electron_barrier_ev": 0.649, "hole_barrier_ev": 2.414, "percent_with_a_gap": 100.0}, "partly_crystallised": false, "strongest_bragg_peak_of_the_cations": 0.164, "closest_pair_across_without_hydrogen": {"atoms": "S–O", "angstrom": 2.84}, "hydrogens_on_no_anion": 0, "oxygens_with_two_or_more_hydrogens": 1, "quench_ps": 14.7, "structure_from_learned_potential": {"lattice_angstrom": [[11.0, 0.0, 0.0], [-5.5, 9.526, 0.0], [0.0, 0.0, 25.253]], "sites_fractional": [["Mo", 0.153, 0.6725, 0.0585], ["S", 0.8197, 0.3401, 0.9968], ["S", 0.8191, 0.3398, 0.1197], ["Mo", 0.3198, 0.0075, 0.0593], ["S", 0.9871, 0.6742, 0.997], ["S", 0.9866, 0.674, 0.1197], ["Mo", 0.1528, 0.1737, 0.0598], ["S", 0.8188, 0.8373, 0.9988], ["S", 0.8191, 0.8397, 0.1208], ["Mo", 0.3193, 0.5067, 0.059], ["S", 0.9868, 0.173, 0.9975], ["S", 0.9855, 0.174, 0.1207], ["Mo", 0.4868, 0.8398, 0.0589], ["S", 0.1535, 0.5065, 0.9971], ["S", 0.153, 0.5067, 0.1203], ["Mo", 0.4863, 0.3401, 0.0591], ["S", 0.1524, 0.0085, 0.9989], ["S", 0.1523, 0.0063, 0.1212], ["Mo", 0.6513, 0.6719, 0.0596], ["S", 0.3191, 0.3396, 0.9977], ["S", 0.32, 0.341, 0.1207], ["Mo", 0.8191, 0.0063, 0.0592], ["S", 0.4861, 0.6729, 0.9975], ["S", 0.4854, 0.6731, 0.1207], ["Mo", 0.6529, 0.1733, 0.0584], ["S", 0.3205, 0.8419, 0.9977], ["S", 0.3194, 0.8395, 0.1203], ["Mo", 0.8194, 0.5067, 0.0584], ["S", 0.4858, 0.1735, 0.9973], ["S", 0.488, 0.174, 0.1203], ["Mo", 0.9866, 0.8399, 0.0593], ["S", 0.6521, 0.5068, 0.9974], ["S", 0.6534, 0.5066, 0.1206], ["Mo", 0.9866, 0.3405, 0.0586], ["S", 0.6529, 0.0065, 0.9972], ["S", 0.6528, 0.0075, 0.1203], ["Ta", 0.5379, 0.1811, 0.8052], ["Ti", 0.6421, 0.4891, 0.7203], ["Ta", 0.0396, 0.1209, 0.5922], ["O", 0.5418, 0.9431, 0.6103], ["Ti", 0.2814, 0.849, 0.8696], ["Ta", 0.3136, 0.492, 0.443], ["O", 0.5743, 0.3613, 0.2616], ["O", 0.8072, 0.9788, 0.4674], ["O", 0.8591, 0.2833, 0.4482], ["O", 0.012, 0.2092, 0.6558], ["O", 0.3176, 0.6871, 0.5705], ["O", 0.4671, 0.122, 0.6586], ["O", 0.2128, 0.239, 0.3236], ["O", 0.7126, 0.0813, 0.6798], ["O", 0.4405, 0.2359, 0.342], ["O", 0.2001, 0.7577, 0.4372], ["O", 0.8887, 0.5467, 0.8574], ["O", 0.1416, 0.0338, 0.754], ["O", 0.0128, 0.4603, 0.6824], ["Ti", 0.9109, 0.9773, 0.4173], ["O", 0.9951, 0.9576, 0.6552], ["O", 0.2935, 0.83, 0.6947], ["O", 0.3779, 0.1588, 0.5606], ["Ti", 0.3852, 0.2905, 0.2753], ["Ti", 0.6156, 0.8352, 0.439], ["O", 0.5879, 0.3761, 0.4931], ["O", 0.5918, 0.3267, 0.7551], ["O", 0.9139, 0.7144, 0.357], ["Ti", 0.6409, 0.7729, 0.7386], ["O", 0.0673, 0.1145, 0.8475], ["O", 0.8307, 0.4597, 0.5495], ["O", 0.4793, 0.9937, 0.858], ["O", 0.0553, 0.4249, 0.867], ["O", 0.3039, 0.148, 0.229], ["Ta", 0.7787, 0.6405, 0.411], ["O", 0.7603, 0.6018, 0.7759], ["Ta", 0.2892, 0.1731, 0.3901], ["O", 0.8488, 0.5258, 0.4429], ["Ti", 0.098, 0.129, 0.7092], ["Ti", 0.7136, 0.116, 0.5991], ["O", 0.8782, 0.1025, 0.3715], ["Ta", 0.1033, 0.7919, 0.3831], ["Ti", 0.9461, 0.7941, 0.5223], ["Ta", 0.4824, 0.9637, 0.6879], ["O", 0.383, 0.4499, 0.2508], ["Ti", 0.5083, 0.779, 0.5734], ["O", 0.3585, 0.3531, 0.4232], ["O", 0.3288, 0.0991, 0.451], ["O", 0.2197, 0.3113, 0.7345], ["O", 0.7251, 0.8927, 0.7911], ["O", 0.8493, 0.1813, 0.8438], ["Ta", 0.3425, 0.4774, 0.7032], ["O", 0.5908, 0.9566, 0.4035], ["O", 0.3011, 0.4813, 0.6314], ["Ta", 0.0433, 0.5168, 0.286], ["O", 0.8467, 0.0783, 0.5777], ["O", 0.0266, 0.5614, 0.7791], ["O", 0.5245, 0.0441, 0.7564], ["Ti", 0.7297, 0.1465, 0.3995], ["O", 0.9437, 0.1232, 0.7472], ["O", 0.125, 0.6795, 0.332], ["O", 0.5514, 0.823, 0.5066], ["O", 0.3739, 0.9223, 0.5142], ["O", 0.3619, 0.1506, 0.824], ["O", 0.6887, 0.2183, 0.3454], ["O", 0.139, 0.279, 0.5514], ["Ti", 0.2146, 0.476, 0.566], ["O", 0.749, 0.7371, 0.6915], ["O", 0.2639, 0.5895, 0.7277], ["O", 0.5537, 0.4041, 0.5936], ["O", 0.5869, 0.6718, 0.5845], ["O", 0.5298, 0.8148, 0.7016], ["O", 0.2388, 0.6891, 0.8913], ["O", 0.0069, 0.7443, 0.7273], ["O", 0.4577, 0.6561, 0.4179], ["O", 0.0781, 0.7407, 0.5296], ["Ti", 0.4117, 0.237, 0.6285], ["O", 0.8485, 0.4697, 0.3063], ["Ti", 0.0673, 0.255, 0.3548], ["O", 0.7388, 0.6634, 0.4925], ["O", 0.221, 0.1755, 0.6395], ["O", 0.2086, 0.5452, 0.4915], ["Ti", 0.6664, 0.3686, 0.3227], ["O", 0.7845, 0.5239, 0.6692], ["Ta", 0.5774, 0.5207, 0.5384], ["O", 0.1612, 0.4134, 0.3948], ["Ti", 0.8793, 0.233, 0.6994], ["O", 0.9825, 0.5322, 0.2166], ["O", 0.6047, 0.1859, 0.4469], ["O", 0.9786, 0.8344, 0.4439], ["Ta", 0.8932, 0.3815, 0.8288], ["O", 0.6498, 0.1798, 0.5428], ["O", 0.0578, 0.4694, 0.582], ["O", 0.6896, 0.286, 0.8501], ["Ta", 0.9426, 0.6853, 0.8041], ["O", 0.8055, 0.9364, 0.8893], ["O", 0.2181, 0.5592, 0.2587], ["Ta", 0.9168, 0.7625, 0.6612], ["O", 0.2071, 0.9575, 0.8969], ["Ti", 0.2297, 0.7366, 0.5075], ["O", 0.0215, 0.9728, 0.545], ["O", 0.8425, 0.3038, 0.758], ["O", 0.1696, 0.8301, 0.8101], ["O", 0.7408, 0.7967, 0.3967], ["O", 0.3998, 0.4859, 0.5153], ["O", 0.1984, 0.9727, 0.3604], ["Ta", 0.1563, 0.0119, 0.8321], ["O", 0.8083, 0.2927, 0.6329], ["Ta", 0.9108, 0.4894, 0.6176], ["O", 0.5152, 0.5791, 0.7472], ["O", 0.0967, 0.1285, 0.4116], ["O", 0.6478, 0.4942, 0.371], ["O", 0.9539, 0.8464, 0.8352], ["Ta", 0.1242, 0.6411, 0.7128], ["O", 0.8665, 0.7153, 0.589], ["Ta", 0.7595, 0.3577, 0.4839], ["Ta", 0.4565, 0.114, 0.5041], ["O", 0.0514, 0.681, 0.6418], ["O", 0.4666, 0.3942, 0.6828], ["Ti", 0.8865, 0.0574, 0.8189], ["O", 0.0053, 0.3349, 0.3065], ["H", 0.3608, 0.1263, 0.2061], ["H", 0.8876, 0.515, 0.2164], ["H", 0.2824, 0.5217, 0.2539], ["H", 0.4625, 0.5132, 0.2296], ["H", 0.8577, 0.9906, 0.9199], ["H", 0.8346, 0.8666, 0.8839], ["H", 0.1275, 0.5239, 0.8764], ["H", 0.5535, 0.971, 0.8588]]}, "structure_after_r2scan": {"lattice_angstrom": [[11.0, 0.0, 0.0], [-5.5, 9.526, 0.0], [0.0, 0.0, 25.253]], "sites_fractional": [["Mo", 0.1392, 0.6839, 0.0583], ["S", 0.8062, 0.3514, 0.9963], ["S", 0.8051, 0.3506, 0.12], ["Mo", 0.3052, 0.0181, 0.0587], ["S", 0.973, 0.6853, 0.9964], ["S", 0.973, 0.6843, 0.12], ["Mo", 0.1387, 0.1847, 0.0596], ["S", 0.8059, 0.8491, 0.9987], ["S", 0.8055, 0.8505, 0.1212], ["Mo", 0.3056, 0.5176, 0.0585], ["S", 0.9725, 0.1838, 0.9971], ["S", 0.9719, 0.1851, 0.1211], ["Mo", 0.4729, 0.8511, 0.0588], ["S", 0.1388, 0.5169, 0.9967], ["S", 0.1397, 0.5178, 0.1202], ["Mo", 0.4722, 0.3509, 0.0587], ["S", 0.1377, 0.0191, 0.998], ["S", 0.1387, 0.0175, 0.1211], ["Mo", 0.638, 0.6832, 0.0594], ["S", 0.3049, 0.3501, 0.997], ["S", 0.3061, 0.3519, 0.1208], ["Mo", 0.8057, 0.0177, 0.0593], ["S", 0.4728, 0.6843, 0.9969], ["S", 0.4714, 0.6839, 0.1209], ["Mo", 0.6392, 0.1842, 0.0581], ["S", 0.3069, 0.8526, 0.9971], ["S", 0.3054, 0.8506, 0.1204], ["Mo", 0.8059, 0.5178, 0.0583], ["S", 0.4716, 0.1842, 0.9965], ["S", 0.4732, 0.1843, 0.1201], ["Mo", 0.973, 0.851, 0.0593], ["S", 0.6385, 0.5177, 0.9969], ["S", 0.6391, 0.5168, 0.1208], ["Mo", 0.9725, 0.3512, 0.0586], ["S", 0.6397, 0.0173, 0.9967], ["S", 0.6388, 0.0181, 0.1205], ["Ta", 0.5397, 0.1749, 0.8061], ["Ti", 0.6477, 0.4835, 0.7207], ["Ta", 0.0417, 0.1158, 0.5921], ["O", 0.5483, 0.9432, 0.609], ["Ti", 0.2838, 0.8486, 0.8707], ["Ta", 0.3187, 0.4859, 0.444], ["O", 0.5776, 0.3596, 0.2621], ["O", 0.8078, 0.9793, 0.4666], ["O", 0.8622, 0.2783, 0.4444], ["O", 0.0145, 0.2053, 0.6545], ["O", 0.3274, 0.6844, 0.571], ["O", 0.4714, 0.1188, 0.6571], ["O", 0.2155, 0.2358, 0.3253], ["O", 0.7161, 0.085, 0.6789], ["O", 0.4425, 0.2312, 0.3423], ["O", 0.2081, 0.7555, 0.4375], ["O", 0.8924, 0.5441, 0.8579], ["O", 0.1399, 0.0287, 0.7538], ["O", 0.0144, 0.4583, 0.6826], ["Ti", 0.9127, 0.975, 0.4173], ["O", 0.9942, 0.9515, 0.655], ["O", 0.3002, 0.8281, 0.6955], ["O", 0.3835, 0.16, 0.5595], ["Ti", 0.3894, 0.2907, 0.2766], ["Ti", 0.6175, 0.8288, 0.4382], ["O", 0.5972, 0.3759, 0.4924], ["O", 0.594, 0.3204, 0.7549], ["O", 0.9175, 0.7108, 0.3574], ["Ti", 0.6456, 0.7677, 0.7359], ["O", 0.0674, 0.1121, 0.8467], ["O", 0.8418, 0.4523, 0.5467], ["O", 0.4829, 0.9945, 0.8593], ["O", 0.0575, 0.4205, 0.8671], ["O", 0.3033, 0.1514, 0.2295], ["Ta", 0.7833, 0.634, 0.411], ["O", 0.7642, 0.599, 0.7759], ["Ta", 0.291, 0.1672, 0.3904], ["O", 0.8584, 0.524, 0.4418], ["Ti", 0.101, 0.1274, 0.709], ["Ti", 0.7193, 0.1159, 0.5983], ["O", 0.8805, 0.0959, 0.371], ["Ta", 0.1072, 0.7878, 0.3842], ["Ti", 0.9496, 0.7836, 0.5223], ["Ta", 0.489, 0.9622, 0.6874], ["O", 0.3943, 0.4573, 0.2567], ["Ti", 0.517, 0.7773, 0.5737], ["O", 0.3618, 0.3457, 0.4247], ["O", 0.3336, 0.0937, 0.4509], ["O", 0.2254, 0.3083, 0.7338], ["O", 0.7364, 0.8891, 0.7866], ["O", 0.8485, 0.1771, 0.8429], ["Ta", 0.3497, 0.4745, 0.703], ["O", 0.5906, 0.948, 0.4022], ["O", 0.3096, 0.4777, 0.6309], ["Ta", 0.0467, 0.5153, 0.2858], ["O", 0.8487, 0.0722, 0.5772], ["O", 0.0308, 0.5598, 0.7797], ["O", 0.5289, 0.0406, 0.7559], ["Ti", 0.7286, 0.1391, 0.398], ["O", 0.9493, 0.1283, 0.7463], ["O", 0.1271, 0.6745, 0.333], ["O", 0.5536, 0.8166, 0.5059], ["O", 0.3816, 0.9211, 0.5159], ["O", 0.3634, 0.1461, 0.8231], ["O", 0.6887, 0.2088, 0.3431], ["O", 0.1408, 0.2737, 0.5509], ["Ti", 0.2191, 0.4719, 0.5668], ["O", 0.749, 0.7254, 0.6887], ["O", 0.2679, 0.5843, 0.7273], ["O", 0.5641, 0.4013, 0.5937], ["O", 0.5994, 0.6727, 0.5845], ["O", 0.5372, 0.8116, 0.6976], ["O", 0.2342, 0.6862, 0.891], ["O", 0.0091, 0.7419, 0.7276], ["O", 0.4633, 0.6474, 0.4172], ["O", 0.0874, 0.7372, 0.53], ["Ti", 0.4154, 0.2342, 0.6282], ["O", 0.851, 0.4641, 0.3073], ["Ti", 0.0688, 0.2523, 0.3552], ["O", 0.7471, 0.6608, 0.4931], ["O", 0.2228, 0.1691, 0.6387], ["O", 0.2163, 0.5424, 0.4926], ["Ti", 0.6686, 0.3627, 0.3226], ["O", 0.7912, 0.5159, 0.6714], ["Ta", 0.5854, 0.5186, 0.5393], ["O", 0.1647, 0.4085, 0.3966], ["Ti", 0.8854, 0.2385, 0.6981], ["O", 0.9869, 0.5366, 0.2173], ["O", 0.6081, 0.1824, 0.4451], ["O", 0.9844, 0.8258, 0.4452], ["Ta", 0.8956, 0.3786, 0.8291], ["O", 0.6551, 0.1769, 0.5408], ["O", 0.0677, 0.4731, 0.5843], ["O", 0.6913, 0.2835, 0.8501], ["Ta", 0.9456, 0.6822, 0.805], ["O", 0.7964, 0.9333, 0.8863], ["O", 0.2201, 0.5549, 0.2587], ["Ta", 0.9231, 0.7582, 0.662], ["O", 0.2065, 0.956, 0.8971], ["Ti", 0.2398, 0.735, 0.5076], ["O", 0.0163, 0.9595, 0.5464], ["O", 0.8464, 0.3031, 0.758], ["O", 0.1744, 0.8304, 0.8105], ["O", 0.7468, 0.793, 0.3977], ["O", 0.4074, 0.481, 0.516], ["O", 0.1997, 0.9676, 0.3602], ["Ta", 0.1576, 0.0096, 0.8325], ["O", 0.816, 0.2944, 0.6305], ["Ta", 0.9157, 0.4938, 0.6162], ["O", 0.5201, 0.5751, 0.7474], ["O", 0.0988, 0.1223, 0.413], ["O", 0.6508, 0.4881, 0.3712], ["O", 0.9565, 0.8433, 0.8355], ["Ta", 0.1302, 0.6383, 0.7135], ["O", 0.8727, 0.6887, 0.5901], ["Ta", 0.7651, 0.3533, 0.4821], ["Ta", 0.4626, 0.1123, 0.5041], ["O", 0.0614, 0.6815, 0.6433], ["O", 0.4719, 0.3907, 0.6818], ["Ti", 0.8899, 0.0568, 0.8172], ["O", 0.0076, 0.3323, 0.3076], ["H", 0.3557, 0.1308, 0.2038], ["H", 0.8919, 0.5197, 0.2163], ["H", 0.2867, 0.5192, 0.2559], ["H", 0.4804, 0.5269, 0.2405], ["H", 0.8395, 0.9862, 0.9183], ["H", 0.8228, 0.861, 0.8845], ["H", 0.1278, 0.5196, 0.8773], ["H", 0.5627, 0.9866, 0.8706]]}, "definitions": "The barrier for holes is the channel's valence edge less the insulator's, and that for electrons is the insulator's conduction edge less the channel's. By our own rule, the glass's valence edge passes over one filled level for every 20 anions, which in oxides usually puts it 0.2 to 0.7 eV under the highest, and with nitrogen can put it further. Its conduction edge passes over up to as many empty levels that are spread over fewer than ten atoms.", "run_times": ["r²SCAN and HSE06 on the channel in our DFT code, 2 runs (3 to 12 atoms): 8 to 30 s each on 16 vCPUs (AMD EPYC, Intel Xeon).", "melt, quench and vibrations of the glass with PET-MAD, 6 runs (104 atoms): 1,567 to 2,513 s each on 4 vCPUs (AMD EPYC).", "r²SCAN relaxation of the glass in our DFT code, 6 runs (104 atoms): 155 to 322 s each on 16 vCPUs (AMD EPYC, Intel Xeon).", "levels of the glass in our DFT code, once with HSE06 and twice with dielectric-dependent PBE0, 6 runs (104 atoms): 269 to 443 s each on 16 vCPUs (AMD EPYC, Intel Xeon).", "melt and quench of the film with PET-MAD, 16 runs (129 atoms): 1,943 to 2,705 s each on 4 vCPUs (AMD EPYC).", "relaxation of the sheet on the film with PET-MAD and D3, 16 runs (165 atoms): 451 to 727 s each on 4 vCPUs (AMD EPYC).", "r²SCAN+rVV10 relaxation of the stack in our DFT code, 16 runs (165 atoms): 68 to 344 s each on 16 vCPUs (AMD EPYC, Intel Xeon)."]}